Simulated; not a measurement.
{"material": "P6₂22 NbGe₂(0001) on Pnma IrSi(101)", "family": "joints between two conductors", "design": {"substrate": "IrSi", "film": "NbGe2", "fit": 1}, "method": "One abrupt interface between two stoichiometric slabs in vacuum, at 0 K, with the film strained to the substrate. Indices are on the axes of each space group's standard setting. Each crystal was relaxed beforehand in r²SCAN+rVV10 in VASP. The learned potential PET-MAD ranked its faces and endings, and with D3 chose the arrangement, and but for magnetic metals and some other magnets set the film's thinning and inner displacements and each slab's far face, which DFT holds as they are. r²SCAN+rVV10 in our DFT code (PAW, 480 eV, dipole correction) relaxed up to 6 Å on each side of the interface, and the same atoms of each slab alone, for up to three pairs of endings. The values are those of the pair with the highest work of separation less the cost of its two cuts, which is the potential's less what the bare slabs gain in DFT.", "check_against_measurements": {"summary": "The works were compared with published values for 30 pairs. The 6 pairs of solid elements, whose values rest on estimated surface energies, were 0.27 J/m² off (root mean square), but the 24 of a metal on a carbide, nitride or boride, mostly measured as liquid drops and then raised by 28% (the median by which the solid metals' calculated surface energies exceed their liquids' measured surface tensions), were 1.3 J/m² too high on average, and their differences hardly beat predicting none (1.15 against 1.26 J/m²). The work functions of 41 faces, nearly all of elements, were 0.31 eV off, and 0.11 eV too low on average. Works between other compounds, and the distance, are unchecked. About a fifth of the library was added after this comparison: most of its magnets, ordered alloys and semimetals, every crystal of over 24 atoms, and those with Pr, Nd or a noble gas.", "properties": {"work of separation": {"bar": "missed, with an error in a change of 1.18 J/m², against a bar of 0.45 and 1.44 for predicting no change", "least_change_taken_as_resolved": "1.45 J/m²"}, "contact potential": {"bar": "missed, with an error in a change of 0.41 eV, against a bar of 0.30 and 0.82 for predicting no change", "least_change_taken_as_resolved": "0.45 eV"}}}, "warnings": ["Nothing tests how far the two crystals would react in time, or whether this interface could be grown. Other faces, endings or oxygen contents can give very different values."], "substrate": {"formula": "IrSi", "space_group": "Pnma", "lattice_lengths_A": [5.529, 3.248, 6.244], "face": "(101)", "cells_in_the_ending": 1, "outer_planes_before_relaxing": "Si, Ir₂Si at 0.7 Å, Ir₂Si at 2.5 Å", "on_the_relaxed_bare_face": "each element's outermost atom lies at a depth of 0.0 Å for Si and 0.6 Å for Ir", "bare_work_function_eV": 5.24}, "film": {"formula": "NbGe2", "space_group": "P6_222", "lattice_lengths_A": [4.957, 4.957, 6.768], "face": "(0001)", "cells_in_the_ending": 1, "outer_planes_before_relaxing": "NbGe₂, NbGe₂ at 2.3 Å", "on_the_relaxed_bare_face": "each element's outermost atom lies at a depth of 0.0 Å for Ge and 0.4 Å for Nb", "note": "The lattice lengths are the unstrained crystal's, and the bare levels the strained film's.", "bare_work_function_eV": 4.32}, "fit": "4 cells of NbGe₂(0001) on 3 of IrSi(101), with [1-100] along [10-1], in 81.3 Å² and 144 atoms; the film is strained by −1.7% and −2.9% in the plane and +1.3% along its normal", "values": {"work_of_separation_J_per_m2": 2.89, "shortest_distance_across_A": 2.42, "contact_potential_eV": -0.91}, "standard_errors": {}, "definitions": {"work_of_separation_J_per_m2": "The energy to part the interface into two relaxed slabs, with the film still strained.", "shortest_distance_across_A": "The shortest distance between an atom of the substrate and one of the film.", "contact_potential_eV": "The film's work function less the substrate's, on the bare faces that join."}, "search": ["the learned potential PET-MAD, with D3's dispersion, relaxed 32 placings, and has a work of separation of 3.04 J/m² for this one", "IrSi ends, before relaxing and in one cell of its face, in Si, Ir₂Si at 0.7 Å, Ir₂Si at 2.5 Å", "NbGe₂ ends, before relaxing and in one cell of its face, in NbGe₂, NbGe₂ at 2.3 Å", "NbGe₂ is chiral, and the search may have laid it in either hand"], "other_endings": [], "bonding": "shortest distance across 2.42 Å (Ge–Si, the film's atom first); contacts within 1.17 times their covalent radii and 0.7 Å of both atoms' shortest: Ge–Si 7.4 per nm² at 2.42–2.57 Å, Ge–Ir 8.6 per nm² at 2.55–2.86 Å, Nb–Si 6.2 per nm² at 2.61–3.12 Å, Nb–Ir 6.2 per nm² at 2.71–3.04 Å", "structure": {"cell_A": [[0.0, 8.34, 0.0], [-9.743, 0.0, 0.0], [0.0, 0.0, 38.4]], "symbols": "Si Si Ir Ir Ir Ir Si Si Si Si Ir Ir Ir Ir Si Si Si Si Ir Ir Ir Ir Si Si Si Si Ir Ir Ir Ir Si Si Si Si Ir Ir Ir Ir Si Si Si Si Ir Ir Ir Ir Si Si Si Si Ir Ir Ir Ir Si Si Si Si Ir Ir Ir Ir Si Si Si Si Ir Ir Ir Ir Si Si Nb Ge Ge Nb Ge Ge Nb Ge Ge Nb Ge Ge Nb Ge Ge Nb Ge Ge Nb Ge Ge Nb Ge Ge Nb Ge Ge Nb Ge Ge Nb Ge Ge Nb Ge Ge Nb Ge Ge Nb Ge Ge Nb Ge Ge Nb Ge Ge Nb Ge Ge Nb Ge Ge Nb Ge Ge Nb Ge Ge Nb Ge Ge Nb Ge Ge Nb Ge Ge Nb Ge Ge", "substrate_atoms": 72, "positions_from_the_learned_potential_A": [[-5.69, 4.07, 6.9], [-5.69, 0.39, 7.33], [-4.06, 2.26, 7.5], [-5.69, 6.36, 7.64], [-4.06, 8.29, 9.19], [-5.69, 4.03, 9.27], [-4.06, 5.85, 9.33], [-4.06, 2.25, 9.92], [-5.69, 0.35, 10.91], [-5.68, 5.11, 11.43], [-4.06, 6.86, 11.61], [-5.68, 2.66, 11.66], [-4.05, 4.64, 13.36], [-5.63, 0.41, 13.35], [-4.04, 2.18, 13.5], [-4.08, 6.97, 14.05], [-5.67, 5.07, 15.08], [-5.68, 1.4, 15.63], [-4.11, 3.18, 15.73], [-5.69, 7.35, 15.84], [-4.28, 1.03, 17.71], [-6.02, 5.12, 17.59], [-4.17, 6.75, 17.69], [-4.03, 3.78, 17.93], [-2.44, 4.07, 6.9], [-2.44, 0.39, 7.33], [-0.82, 2.26, 7.5], [-2.44, 6.36, 7.64], [-0.82, 8.29, 9.19], [-2.44, 4.03, 9.27], [-0.81, 5.85, 9.33], [-0.81, 2.25, 9.92], [-2.44, 0.35, 10.91], [-2.43, 5.11, 11.43], [-0.81, 6.86, 11.61], [-2.44, 2.66, 11.66], [-0.95, 4.67, 13.37], [-2.46, 0.38, 13.4], [-0.88, 2.2, 13.56], [-0.85, 7.01, 14.14], [-2.48, 5.09, 15.16], [-2.5, 1.4, 15.82], [-1.02, 3.24, 15.76], [-2.64, 7.36, 15.98], [-0.56, 0.94, 17.41], [-2.02, 5.18, 17.88], [-0.64, 6.97, 17.28], [-0.6, 3.22, 18.12], [-8.94, 4.07, 6.9], [-8.94, 0.39, 7.33], [-7.31, 2.26, 7.5], [-8.94, 6.36, 7.64], [-7.31, 8.29, 9.19], [-8.94, 4.03, 9.27], [-7.31, 5.85, 9.33], [-7.31, 2.25, 9.92], [-8.93, 0.35, 10.91], [-8.93, 5.11, 11.43], [-7.31, 6.86, 11.61], [-8.93, 2.66, 11.66], [-7.2, 4.62, 13.28], [-8.98, 0.5, 13.34], [-7.28, 2.15, 13.51], [-7.22, 6.94, 13.97], [-8.91, 5.04, 14.85], [-8.94, 1.59, 15.51], [-7.19, 3.24, 15.66], [-8.76, 7.42, 15.65], [-7.35, 0.96, 17.34], [-8.89, 5.03, 17.26], [-7.48, 6.97, 17.69], [-7.52, 3.19, 18.02], [-3.04, 3.23, 31.27], [-5.46, 1.82, 31.5], [-3.07, 0.48, 31.5], [-4.26, 1.14, 29.08], [-1.78, 2.53, 29.13], [-6.74, 8.1, 29.13], [-6.7, 1.14, 26.83], [-4.28, 2.55, 26.84], [-4.24, 8.08, 26.84], [-3.04, 3.23, 24.57], [-5.47, 1.86, 24.57], [-3.04, 0.41, 24.56], [-4.27, 1.14, 22.29], [-1.8, 2.52, 22.34], [-6.74, 8.09, 22.26], [-6.69, 1.16, 19.98], [-4.27, 2.4, 19.92], [-4.21, 8.06, 19.88], [-7.91, 3.23, 31.27], [-0.58, 1.82, 31.5], [-7.94, 0.48, 31.5], [-9.13, 1.14, 29.08], [-6.65, 2.53, 29.13], [-1.87, 8.1, 29.13], [-1.83, 1.14, 26.83], [-9.16, 2.55, 26.84], [-9.11, 8.08, 26.84], [-7.92, 3.22, 24.56], [-0.6, 1.86, 24.58], [-7.91, 0.41, 24.57], [-9.14, 1.13, 22.31], [-6.65, 2.53, 22.31], [-1.84, 8.08, 22.29], [-1.86, 1.17, 20.04], [-9.06, 2.54, 20.17], [-9.27, 8.14, 19.64], [-5.48, 7.4, 31.27], [-7.89, 5.99, 31.5], [-5.5, 4.65, 31.5], [-6.7, 5.31, 29.08], [-4.22, 6.7, 29.13], [-9.18, 3.93, 29.13], [-9.13, 5.31, 26.83], [-6.72, 6.72, 26.84], [-6.68, 3.91, 26.84], [-5.49, 7.4, 24.56], [-7.93, 6.04, 24.55], [-5.48, 4.59, 24.57], [-6.69, 5.32, 22.31], [-4.21, 6.71, 22.3], [-9.15, 3.95, 22.31], [-9.19, 5.32, 20.04], [-6.62, 6.71, 20.03], [-6.49, 3.95, 20.04], [-0.6, 7.4, 31.27], [-3.02, 5.99, 31.5], [-0.63, 4.65, 31.5], [-1.83, 5.31, 29.08], [-9.09, 6.7, 29.13], [-4.31, 3.93, 29.13], [-4.26, 5.31, 26.83], [-1.85, 6.72, 26.84], [-1.8, 3.91, 26.84], [-0.61, 7.4, 24.56], [-3.05, 6.04, 24.57], [-0.61, 4.59, 24.58], [-1.81, 5.32, 22.32], [-9.11, 6.76, 22.24], [-4.28, 3.91, 22.31], [-4.21, 5.33, 20.02], [-1.82, 6.74, 19.97], [-1.94, 3.88, 20.1]], "relaxed_positions_A": [[-5.69, 4.07, 6.9], [-5.69, 0.39, 7.33], [-4.06, 2.26, 7.5], [-5.69, 6.36, 7.64], [-4.06, 8.29, 9.19], [-5.69, 4.03, 9.27], [-4.06, 5.85, 9.33], [-4.06, 2.25, 9.92], [-5.69, 0.35, 10.91], [-5.68, 5.11, 11.43], [-4.06, 6.86, 11.61], [-5.68, 2.66, 11.66], [-4.05, 4.62, 13.36], [-5.66, 0.38, 13.37], [-4.04, 2.15, 13.5], [-4.09, 6.94, 14.05], [-5.68, 5.04, 15.11], [-5.68, 1.38, 15.62], [-4.07, 3.15, 15.73], [-5.7, 7.31, 15.87], [-4.3, 0.99, 17.7], [-6.1, 5.11, 17.74], [-4.22, 6.73, 17.76], [-4.11, 3.78, 17.92], [-2.44, 4.07, 6.9], [-2.44, 0.39, 7.33], [-0.82, 2.26, 7.5], [-2.44, 6.36, 7.64], [-0.82, 8.29, 9.19], [-2.44, 4.03, 9.27], [-0.81, 5.85, 9.33], [-0.81, 2.25, 9.92], [-2.44, 0.35, 10.91], [-2.43, 5.11, 11.43], [-0.81, 6.86, 11.61], [-2.44, 2.66, 11.66], [-0.96, 4.64, 13.38], [-2.43, 0.36, 13.41], [-0.86, 2.19, 13.56], [-0.86, 6.98, 14.12], [-2.49, 5.05, 15.17], [-2.48, 1.36, 15.78], [-1.0, 3.21, 15.78], [-2.72, 7.33, 16.02], [-0.49, 0.91, 17.45], [-2.06, 5.14, 17.93], [-0.7, 6.94, 17.26], [-0.69, 3.17, 18.16], [-8.94, 4.07, 6.9], [-8.94, 0.39, 7.33], [-7.31, 2.26, 7.5], [-8.94, 6.36, 7.64], [-7.31, 8.29, 9.19], [-8.94, 4.03, 9.27], [-7.31, 5.85, 9.33], [-7.31, 2.25, 9.92], [-8.93, 0.35, 10.91], [-8.93, 5.11, 11.43], [-7.31, 6.86, 11.61], [-8.93, 2.66, 11.66], [-7.19, 4.59, 13.28], [-8.96, 0.47, 13.34], [-7.28, 2.16, 13.52], [-7.24, 6.9, 13.99], [-8.91, 5.0, 14.89], [-8.93, 1.55, 15.51], [-7.18, 3.22, 15.7], [-8.79, 7.38, 15.66], [-7.32, 0.95, 17.39], [-8.94, 5.0, 17.31], [-7.55, 6.98, 17.71], [-7.58, 3.17, 18.07], [-3.05, 3.2, 31.35], [-5.46, 1.79, 31.58], [-3.08, 0.45, 31.57], [-4.27, 1.11, 29.15], [-1.79, 2.5, 29.2], [-6.75, 8.06, 29.21], [-6.71, 1.11, 26.91], [-4.29, 2.51, 26.91], [-4.25, 8.04, 26.91], [-3.05, 3.19, 24.64], [-5.48, 1.82, 24.63], [-3.05, 0.38, 24.63], [-4.27, 1.1, 22.34], [-1.8, 2.49, 22.4], [-6.75, 8.05, 22.33], [-6.67, 1.1, 20.02], [-4.26, 2.38, 19.94], [-4.23, 8.05, 19.91], [-7.92, 3.2, 31.35], [-0.59, 1.79, 31.58], [-7.95, 0.45, 31.57], [-9.14, 1.11, 29.15], [-6.66, 2.5, 29.2], [-1.88, 8.06, 29.21], [-1.84, 1.11, 26.91], [-9.16, 2.51, 26.91], [-9.12, 8.04, 26.91], [-7.92, 3.19, 24.62], [-0.61, 1.83, 24.64], [-7.92, 0.38, 24.63], [-9.14, 1.09, 22.35], [-6.68, 2.48, 22.36], [-1.86, 8.06, 22.34], [-1.88, 1.15, 20.1], [-9.09, 2.51, 20.22], [-9.32, 8.09, 19.64], [-5.48, 7.37, 31.35], [-7.9, 5.96, 31.58], [-5.51, 4.62, 31.57], [-6.7, 5.28, 29.15], [-4.23, 6.67, 29.2], [-9.19, 3.89, 29.21], [-9.14, 5.28, 26.91], [-6.73, 6.68, 26.91], [-6.68, 3.87, 26.91], [-5.49, 7.36, 24.63], [-7.95, 6.01, 24.61], [-5.48, 4.55, 24.63], [-6.72, 5.27, 22.38], [-4.21, 6.68, 22.34], [-9.16, 3.92, 22.36], [-9.16, 5.29, 20.06], [-6.61, 6.66, 20.09], [-6.5, 3.91, 20.11], [-0.61, 7.37, 31.35], [-3.03, 5.96, 31.58], [-0.64, 4.62, 31.57], [-1.83, 5.28, 29.15], [-9.1, 6.67, 29.2], [-4.31, 3.89, 29.21], [-4.27, 5.28, 26.91], [-1.86, 6.68, 26.91], [-1.81, 3.87, 26.91], [-0.62, 7.36, 24.63], [-3.06, 6.0, 24.63], [-0.62, 4.56, 24.65], [-1.8, 5.29, 22.38], [-9.11, 6.72, 22.29], [-4.3, 3.87, 22.36], [-4.23, 5.29, 20.05], [-1.81, 6.69, 20.03], [-1.97, 3.86, 20.15]], "largest_force_eV_per_A": 0.045}, "run_times": ["structure search with the learned potential PET-MAD and D3 (144 atoms): 203 s on 16 vCPUs (AMD EPYC).", "r²SCAN+rVV10 relaxation of a slab in our DFT code, 3 runs (72 to 144 atoms): 250 to 642 s each on 16 vCPUs (Intel Xeon).", "r²SCAN+rVV10 single point of a slab in our DFT code (144 atoms): 140 s on 60 vCPUs (AMD EPYC).", "r²SCAN+rVV10 single point of a slab in our DFT code, 2 runs (72 atoms): 159 to 209 s each on 16 vCPUs (Intel Xeon)."]}